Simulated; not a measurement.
{"formula": "EuIBr", "space_group": "Pnma", "property": "band gap and magnetic moments under pressure", "method": {"name": "r²SCAN+rVV10, from cells of slightly less and more volume with the shape and atoms relaxed, at 0 K", "program": "dft", "known_error": "In our tests of r²SCAN on nine mostly stiff crystals without moments, the gap's dE/d ln V was on average 1.0 eV from the measured one and its dE/dP 7 meV per GPa, though a soft crystal's error per GPa can be many times that, and those tests say nothing of a magnet's slopes."}, "notes": ["The slopes leave out spin–orbit coupling, which can change them.", "The remaining notes are on the crystal's structure and ground state.", "r²SCAN can make the volume of a compound of divalent Eu 5% too small.", "r²SCAN puts europium's filled 4f states too high, so the real gap may be much wider than r²SCAN's.", "With spin–orbit coupling a gap in r²SCAN+rVV10 is usually too narrow, so it needn't be nearer the real one than the gap without.", "r²SCAN+rVV10 can choose the wrong magnetic order, or give one to a crystal that really has none."], "values": {"gap_slope_with_pressure_meV_per_GPa": -95.7, "gap_slope_with_log_volume_eV": 3.32, "least_direct_gap_slope_with_log_volume_eV": 3.27, "log_moment_slope_with_log_volume": 0.0, "hydrostatic_bulk_modulus_GPa": 34.7}, "structure": {"cell": {"a": 8.339, "b": 4.743, "c": 9.686}, "sites": [["Eu", "4c", 0.2265, 0.25, 0.1291], ["I", "4c", 0.4734, 0.25, 0.8327], ["Br", "4c", 0.3554, 0.25, 0.4356]], "relaxed_in": "r²SCAN+rVV10", "starting_structure": "a measured one from the Crystallography Open Database"}, "ground_state": {"method": "r²SCAN+rVV10", "program": "dft", "energy_above_hull_meV_per_atom": 0, "band_gap_eV": 1.06, "band_gap_with_spin_orbit_eV": 0.79, "magnetic_order": "ferromagnetic"}, "notes_on_the_results": {"notes": ["With 2% less and more volume (steps of 0.02 in ln V), and the shape and atoms relaxed, in the same magnetic order, the pressure changes by +0.73 and −0.66 GPa, which is a bulk modulus of 34.7 GPa. Each 1% of volume changes a by 0.35%, b by 0.35% and c by 0.30%.", "The r²SCAN+rVV10 gap changes by −65 meV when squeezed and by +68 meV when stretched, so dE/d ln V is 3.32 eV and dE/dP is −95.7 meV per GPa.", "The least direct gap changes by −64 meV when squeezed and by +67 meV when stretched, so its dE/d ln V is 3.27 eV and its dE/dP is −94.0 meV per GPa.", "The integral of the spin density's size, which is 2.38 μB per atom, changes by 0.00% when squeezed and by 0.00% when stretched, so d ln m/d ln V is 0.00. The net moment doesn't change."]}, "run_times": {"this_property": ["r²SCAN+rVV10 relaxation in a fixed cell, 6 runs (12 atoms, 108 k-points, spin-polarised): from 17 s (1 step) to 57 s (4 steps) on 16 vCPUs (AMD EPYC), summing to 3.2 min.", "r²SCAN+rVV10 single point with band energies, 3 runs (12 atoms, 108 k-points, bands at 53 k-points, spin-polarised): 22 to 27 s each on 16 vCPUs (AMD EPYC), summing to 75 s.", "Together these used 71 vCPU-minutes."]}}